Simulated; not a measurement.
{"property": "segregation of a dopant, solute or vacancy to a planar fault", "host": "Au", "host_structure": "fcc", "fault": "coherent twin boundary on (1 1 1)", "guest": "Te on a site of Au", "series": ["Guests on sites of Au at the coherent twin boundary on (1 1 1) in fcc Au"], "definition": "A segregation energy is that of the cell with the guest at a site, less that with it at the reference, 7.2 Å from the fault's middle. A negative one means that the fault binds the guest.", "method": "r²SCAN in VASP 6.6.1, with plane waves and PAW, in a fixed periodic cell of 168 sites, in which the faults lie 17 Å apart and the guest 10.1 Å from its images. The learned potential PET-MAD, which knows no charge, relaxed 12 starts, with the guest or its neighbours pushed off each site. r²SCAN relaxed every atom, from each ideal site, with no shake to break a start's symmetry. It took the PAW files Au and Te_GW, and our own optimiser moved the atoms. Any Bader charges are critic2's, on VASP's grid, and any moments are within the PAW spheres. The plane waves had a cutoff of 350 eV, with Gaussian smearing of 0.2 eV, and energies are taken to zero width. It was relaxed on 4×4×1 k-points, and its energy is on 6×6×2. Each final structure was run with and without spin, on the coarser mesh, and the lower state kept. PBEsol and RPBE repeated the main sites as single points on r²SCAN's structures, at 350 and 350 eV. The structures were scaled by 0.989 for PBEsol and 1.017 for RPBE, which brings the pure host to that functional's own volume. There is no spin–orbit coupling, and no vibration or temperature. Neighbours are listed out to 3.56 Å, or to 1.22 times the nearest one's distance if that is more. The clean fault's and the perfect crystal's values are from smaller cells, with their own meshes and cutoffs.", "known_errors": "No segregation energy has been checked directly. The changes that they imply in an intrinsic fault's energy missed their check against four measured alloys of Cu and Ag, with 5 to 10% of solute: all fell, as measured, but the median error was 75% (8 mJ/m²), and the three of Cu fell too far. Wider or longer cells, or denser k-meshes, moved the energies of ten substitutional solutes in nonmagnetic elemental metals by 0.005 eV (5%) on average, and at most by 0.02. Larger cells weren't tried in compounds. A search with three times the starts and no symmetry changed one of 13 cases drawn at random, none of them an interstitial, by over 0.01 eV. That was Ni in TiN, by 0.06, which can leave its site in several directions. A metal's expansion is an estimate, corrected by the finer mesh's stress and a guessed stiffness, and can differ by 0.05 Å from its relaxed structure's. Any checks and tests that are quoted were made in another program, our DFT code, on like cells. On six nonmagnetic solutes in metals, the two programs' segregation energies differed on average by 0.005 eV (6%) in r²SCAN, and 0.006 (9%) in PBEsol and RPBE.", "segregation_energy_on_the_site_nearest_the_fault's_middle_eV": {"r2SCAN": -0.066, "PBEsol": -0.078, "RPBE": -0.052}, "agreement": "The methods agree on the sign. They span 0.026, or 40% of their mean size.", "sites": [{"height_ang": 0.0, "segregation_energy_eV": {"r2SCAN": -0.066, "PBEsol": -0.078, "RPBE": -0.052}, "r2SCAN": {"without_the_guest": {"stacking": "hexagonal", "neighbours_ang": "6 Au at 2.918, 6 Au at 2.928"}, "neighbours_ang": "6 Au at 2.984, 6 Au at 3.004", "move_off_the_site_ang": 0.0, "bader_charge_e": 0.4, "segregation_on_the_coarser_mesh_eV": -0.074}}, {"height_ang": -2.39, "segregation_energy_eV": {"r2SCAN": -0.058, "PBEsol": -0.072, "RPBE": -0.046}, "r2SCAN": {"without_the_guest": {"stacking": "cubic", "neighbours_ang": "9 Au at 2.918, 3 Au at 2.928"}, "neighbours_ang": "6 Au at 2.974, 3 Au at 2.992, 3 Au at 3.017", "move_off_the_site_ang": 0.03, "bader_charge_e": 0.4, "segregation_on_the_coarser_mesh_eV": -0.053}}, {"height_ang": -4.78, "segregation_energy_eV": {"r2SCAN": -0.006}, "r2SCAN": {"without_the_guest": {"stacking": "cubic", "neighbours_ang": "12 Au at 2.918"}, "neighbours_ang": "6 Au at 2.974, 3 Au at 2.991, 3 Au at 2.996", "move_off_the_site_ang": 0.0, "bader_charge_e": 0.4, "segregation_on_the_coarser_mesh_eV": -0.009}}, {"height_ang": -7.16, "role": "the reference", "stands_at_eV": 0.0, "r2SCAN": {"without_the_guest": {"stacking": "cubic", "neighbours_ang": "12 Au at 2.918"}, "neighbours_ang": "6 Au at 2.974, 6 Au at 2.993", "move_off_the_site_ang": 0.0, "bader_charge_e": 0.4}}], "change_in_the_fault's_energy_for_each_percent_of_those_sites_mJ_per_m2": {"about": "It's an estimate for dilute guests spread at random, with no segregation. One part sums the energies on the 3 atomic planes of Au nearest the fault, and is uncertain by about 0.4, from the reference alone. The other is from the clean fault's energies in our DFT code under biaxial strains of ±2%, as each per cent changes the lattice by +0.179%, taken as alike along all axes.", "r2SCAN": -2.5, "its_parts": {"from_the_sites": -4.0, "from_the_lattice": 1.4}}, "relaxation_volume_at_the_reference_from_the_cell's_pressure_r2SCAN_ang3": 9.5, "clean_fault_r2SCAN": {"energy_mJ_per_m2": 14.7, "expansion_along_the_normal_ang": 0.02, "volume_for_each_site_ang3": 17.6}, "perfect_crystal_r2SCAN": {"space_group": "Fm-3m (225)", "unstrained_cell_to_which_the_indices_refer": {"a_ang": 4.127, "b_ang": 4.127, "c_ang": 4.127, "alpha": 90.0, "beta": 90.0, "gamma": 90.0}, "bulk_modulus_at_fixed_shape_and_sites_GPa": 155}, "structures_r2SCAN": {"about": "The atoms are those nearest the guest, in Å from it, with z along the fault's normal.", "cell_ang": [[8.754, -5.054, 0.0], [0.0, 10.108, 0.0], [0.0, 0.0, 33.417]], "at_a_height_of_0.0_ang": ["Te 0.000 0.000 0.000", "Au 1.509 2.574 0.000", "Au 2.984 0.020 0.000", "Au -1.475 -2.594 0.000", "Au 1.475 -2.594 0.000", "Au -2.984 0.020 0.000", "Au -1.509 2.574 0.000", "Au 1.488 0.859 -2.465", "Au 1.488 0.859 2.465", "Au 0.000 -1.718 -2.465", "Au 0.000 -1.718 2.465", "Au -1.488 0.859 -2.465", "Au -1.488 0.859 2.465", "Au -2.902 -1.676 -2.403", "Au -2.902 -1.676 2.403", "Au 2.902 -1.676 -2.403", "Au 2.902 -1.676 2.403", "Au 0.000 3.351 -2.403", "Au 0.000 3.351 2.403", "Au -4.357 -2.516 0.000", "Au 0.000 5.032 0.000", "Au 4.357 -2.516 0.000", "Au 1.455 -4.230 -2.421", "Au 1.455 -4.230 2.421", "Au -2.936 3.375 -2.421", "Au -2.936 3.375 2.421", "Au -1.463 -0.845 -4.820", "Au -1.463 -0.845 4.820", "Au 1.463 -0.845 -4.820", "Au 1.463 -0.845 4.820"], "at_the_reference": ["Te 0.000 0.000 0.000", "Au 1.487 2.575 -0.001", "Au 2.974 0.000 -0.001", "Au -1.487 -2.576 -0.001", "Au 1.487 -2.576 -0.001", "Au -2.974 0.000 -0.001", "Au -1.487 2.575 -0.001", "Au -1.489 -0.859 2.450", "Au 1.489 -0.859 2.450", "Au 0.000 1.719 2.450", "Au 1.489 0.859 -2.452", "Au 0.000 -1.719 -2.452", "Au -1.489 0.859 -2.452", "Au 2.917 1.684 2.403", "Au -2.917 -1.684 -2.404", "Au 0.000 -3.368 2.403", "Au 2.917 -1.684 -2.404", "Au -2.917 1.684 2.403", "Au 0.000 3.368 -2.404", "Au 4.377 2.527 -0.001", "Au 0.000 -5.054 -0.001", "Au -4.377 2.527 -0.001", "Au 2.927 -3.375 2.406", "Au -1.460 4.222 2.406", "Au 1.460 -4.222 -2.407", "Au -2.927 3.375 -2.407", "Au 1.462 0.844 4.804", "Au 0.000 -1.688 4.804", "Au -1.462 0.844 4.804", "Au -1.462 -0.844 -4.806"]}, "run_times": ["r²SCAN relaxation of the perfect crystal, in VASP (1 atoms): 424 s on 16 vCPUs (AMD EPYC).", "r²SCAN relaxation of a fault, with single points of it and of the perfect crystal, in VASP (14 atoms): 2,223 s on 32 vCPUs (AMD EPYC).", "a search of a guest's sites and forms on the learned potential PET-MAD (168 atoms): 48 s on 16 vCPUs (AMD EPYC).", "r²SCAN runs of the wide cell without a guest, in VASP, 2 runs (168 atoms): 5,017 to 20,557 s each on 32 vCPUs (AMD EPYC).", "r²SCAN relaxation and single point of a guest at one site, in VASP, 4 runs (168 atoms): 12,843 to 22,883 s each on 32 vCPUs (AMD EPYC).", "PBEsol search for the perfect crystal's volume, in VASP (1 atoms): 59 s on 16 vCPUs (Intel Xeon).", "PBEsol single points on r²SCAN's structures, in VASP, 3 runs (168 atoms): 4,777 to 8,686 s each on 32 vCPUs (AMD EPYC, Intel Xeon).", "RPBE search for the perfect crystal's volume, in VASP (1 atoms): 77 s on 16 vCPUs (Intel Xeon).", "RPBE single points on r²SCAN's structures, in VASP, 3 runs (168 atoms): 4,274 to 7,904 s each on 32 vCPUs (AMD EPYC)."]}